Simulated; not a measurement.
{"formula": "Pb2HgO2Cl2", "space_group": "C2/m", "property": "band gap", "method": {"name": "HSE06, without phonons or spin–orbit coupling, but for the values that name the coupling", "program": "dft", "known_error": "In our tests on ten halides of Tl or Pb, HSE06 without spin–orbit coupling missed the measured gap by 0.3 eV on average, either way."}, "notes": ["The change that spin–orbit coupling makes to the gap is from HSE06 made self-consistent with it.", "In our tests on five halides of Tl or Pb, HSE06's gap with the coupling was 0.4 to 1.0 eV narrower than the measured one.", "Coordinates of k are in the reciprocal axes of the conventional cell."], "structure": {"cell": {"a": 11.723, "b": 3.907, "c": 7.841, "beta": 123.06}, "sites": [["Pb", "4i", 0.18, 0, 0.753], ["Hg", "2a", 0, 0, 0], ["O", "4i", 0.1933, 0, 0.0653], ["Cl", "4i", 0.4314, 0, 0.662]], "relaxed_in": "r²SCAN+rVV10", "starting_structure": "a calculated one from the Materials Project"}, "values": {"band_gap_eV": 3.19, "gap_type": "indirect", "valence_top_at": "zone-boundary point k = (1, 0, 0)", "conduction_bottom_at": "zone-boundary point k = (1, 0, −0.5)", "least_direct_gap_eV": 3.33, "least_direct_gap_at": "zone-boundary point k = (1, 0, −0.5)", "band_gap_with_spin_orbit_eV": 2.98, "least_direct_gap_with_spin_orbit_eV": 3.14}, "ground_state": {"method": "r²SCAN+rVV10", "program": "dft", "energy_above_hull_meV_per_atom": 0, "band_gap_eV": 2.59, "band_gap_with_spin_orbit_eV": 2.39, "magnetic_order": "none"}, "run_times": {"this_property": ["HSE06 single point with band energies, 2 runs (7 atoms, bands at 2 k-points): 9 s (30 k-points) and 16 s (72 k-points) on 16 vCPUs (AMD EPYC).", "HSE06+SOC single point with band energies (7 atoms, 30 k-points, bands at 2 k-points): 41 s on 16 vCPUs (AMD EPYC).", "Together these used 18 vCPU-minutes."]}}